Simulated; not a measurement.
{"formula": "La2Mg", "space_group": "I4/mmm", "property": "magnetic ground state among collinear orders", "method": {"name": "r²SCAN", "program": "dft", "known_error": "On metals with no moment on V to Ni or in an f shell in our tests, it told rightly whether a magnet has a net moment or is an antiferromagnet in 4 of 7, gave moments to 7 of 18 that have no magnetic order, and made weak magnets' moments several times too large. Its competing phases and elements may have used any of our builds. Put on one zero, their energies agreed within 0.13 meV per atom in nine of ten, but about one magnetic run in fifty ended in another state."}, "notes": ["The moments are spins alone, and a site's is that within a sphere whose radius is about 0.4 of its atom's shortest bond.", "The polarisation is averaged over about 0.1 eV.", "r²SCAN can give a metal moments that are too large, or that the real one lacks, and can choose the wrong order."], "caution": "Some of these results are doubtful; see the notes after them.", "values": {"magnetic_order": "ferromagnetic", "kind_of_order_is_decided_in_this_method": false, "net_moment_μB_per_formula_unit": 0.78, "magnetisation_T": 0.089, "site_moments_μB": {"La": 0.21, "Mg": -0.07}, "spin_polarisation_at_fermi_level_percent": 16, "list_of_orders": [{"order": "parallel spins", "energy_meV_per_magnetic_atom": 0}, {"order": "spins opposed in all of the La–La pairs at 3.93 Å", "energy_meV_per_magnetic_atom": 25}, {"order": "no moments", "energy_meV_per_magnetic_atom": 40}]}, "structure": {"cell": {"a": 3.983, "c": 12.831}, "sites": [["La", "4e", 0, 0, 0.3467], ["Mg", "2a", 0, 0, 0]], "relaxed_in": "r²SCAN", "starting_structure": "a calculated one from the Alexandria database"}, "ground_state": {"method": "r²SCAN", "program": "dft", "energy_above_hull_meV_per_atom": 7}, "notes_on_the_results": {"notes": ["A rougher run with slight opposed spins ended close enough in energy to parallel spins that those may not be the lowest, so the kind of order isn't decided.", "By their coarse meshes of k-points, the list's energies can be several meV off.", "Learned potentials relaxed some other structures of this formula and put them higher, and DFT didn't calculate them, so one may still be lower.", "This is the lowest state found from ten collinear starts. The list's distances and energies, per La, are from rougher runs with fewer k-points, on the structure relaxed from parallel spins. With the two compared states relaxed and with the full k-points, the best other state lies 20 meV per La higher. One rougher run, whose opposed spins are slight within the atomic spheres, ended 8.8 meV per La above parallel spins, and isn't counted among the other states. So parallel spins may lead by less or not at all."]}}